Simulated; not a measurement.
{"formula": "Ba3Ru2Sn7", "space_group": "Cmmm", "property": "plasma frequency and Fermi velocity", "method": {"name": "r²SCAN", "program": "The DFT code and BoltzTraP2 26.3.1", "known_error": "In our tests on 28 metals, its plasma frequencies missed the measured ones by 13% in the median and were mostly too high, most of all in the magnets Fe and FeSn, at 1.7 and 2.6 times the measured."}, "notes": ["BoltzTraP2 interpolated the bands from 763 irreducible k-points. The sums over the Fermi surface are at 300 K, without spin–orbit coupling. The plasma frequency is Drude's, unscreened. All electrons are taken to have one mean free path λ, which isn't calculated. Correlations that make electrons heavier are left out."], "values": {"plasma_frequency_eV": 2.38, "rms_fermi_velocity_1e5_m_per_s": 3.26, "resistivity_times_mean_free_path_1e-16_ohm_m2": 31.5, "lowest_plasma_frequency_eV": 1.81, "highest_plasma_frequency_eV": 2.88, "resistivity_times_mean_free_path_along_best_axis_1e-16_ohm_m2": 22.8, "resistivity_times_mean_free_path_along_worst_axis_1e-16_ohm_m2": 48.7}, "structure": {"cell": {"a": 4.921, "b": 28.212, "c": 4.965}, "sites": [["Ba", "2a", 0, 0, 0], ["Ba", "4j", 0, 0.3156, 0.5], ["Ru", "4i", 0, 0.1235, 0], ["Sn", "2c", 0.5, 0, 0.5], ["Sn", "4i", 0, 0.2168, 0], ["Sn", "4i", 0, 0.4081, 0], ["Sn", "4j", 0, 0.089, 0.5]], "relaxed_in": "r²SCAN", "starting_structure": "a calculated one from the Alexandria database"}, "ground_state": {"method": "r²SCAN", "program": "dft", "energy_above_hull_meV_per_atom": 118, "magnetic_order": "none"}, "notes_on_the_results": {"notes": ["The plasma frequency is 2.88 eV along c, 2.32 along a and 1.81 along b, with a root mean square of 2.38. On their own k-mesh, these sums have 0.58 states per eV and atom at the Fermi level.", "The resistivity times λ is 22.8 × 10⁻¹⁶ Ω m² along c, 32.5 along a and 48.7 along b, with a harmonic mean of 31.5."]}, "run_times": {"this_property": ["r²SCAN single point with band energies, 7 runs (12 atoms, 160 k-points): from 11 s (bands at 60 k-points) to 44 s (bands at 320 k-points) on 16 vCPUs, summing to 3.1 min.", "BoltzTraP2, band interpolation and Boltzmann transport, 4 runs (12 atoms): from 2 s (8 bands, 128 irreducible k-points) to 5 s (8 bands, 763 irreducible k-points) on 4 vCPUs (AMD EPYC), summing to 14 s.", "Together these used 51 vCPU-minutes."]}}